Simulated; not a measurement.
{"formula": "Fe2Pd5Au2", "space_group": "C2/m", "property": "orbital make-up of the electronic states", "method": {"name": "r²SCAN, with Löwdin's projections of the states", "program": "our DFT code", "known_error": "In our tests on 61 crystals, our DFT code and VASP agreed within 0.05 eV on a centre and 1 point on a share nine times in ten, but another choice of orbitals often changes a share by 10 to 60% of itself, and typically moves a centre by 0.1 eV, or by 0.3 for an early metal's d and 0.7 for a metal's p."}, "notes": ["Our DFT code projects the states on free atoms' orbitals, made orthogonal by Löwdin's method, and our own script averages over energy, so counts and shares are approximate.", "A shell's centre is the mean energy of the middle 80% of its filled states, over all its element's atoms, and its marks are the means around their 10% and 90% points. Its count includes its share of the bonds, so a formally empty shell has one too.", "Energies are from the Fermi level, and states are counted down to −12 eV. A shell may have gaps between its marks, so its centre is a mean and needn't be a level. Weight in a distant band can pull a mark far out, and the centre too.", "Densities of states are of both spins, and are converged to about 5%, except beside narrow peaks and in dips. Those at the Fermi level are averaged over about 0.1 eV, so beside a steep edge they take in its tail.", "The rest of the states lies in shells that aren't named, such as most elements' outer s, or in no orbital, as between the atoms. Most metals' empty p shells aren't projected on, so their neighbours' counts and shares take in part of that weight.", "These states are calculated without spin–orbit coupling, which would split Au 5d.", "The remaining notes are on the crystal's structure and ground state.", "r²SCAN puts the magnetic metals Cr, Fe and Co too low in energy beside many of their compounds, so one that has been made can seem unstable, most of all where that element is among its competing phases.", "r²SCAN can give a metal moments that are too large, or that the real one lacks, and can choose the wrong order."], "structure": {"cell": {"a": 11.939, "b": 3.82, "c": 6.249, "beta": 108.32}, "sites": [["Fe", "4i", 0.1242, 0, 0.6831], ["Pd", "2a", 0, 0, 0], ["Pd", "4i", 0.2255, 0, 0.3343], ["Pd", "4i", 0.3344, 0, 0.0063], ["Au", "4i", 0.4461, 0, 0.6617]], "relaxed_in": "r²SCAN", "starting_structure": "a calculated one from the Alexandria database"}, "values": {"filled_shells": {"Fe 3d": {"electrons_per_atom": 6.4, "centre_eV": -3.89, "lower_mark_eV": -5.7, "upper_mark_eV": -1.1}, "Pd 4d": {"electrons_per_atom": 9.4, "centre_eV": -2.82, "lower_mark_eV": -5.2, "upper_mark_eV": -1.0}, "Au 5d": {"electrons_per_atom": 9.7, "centre_eV": -4.72, "lower_mark_eV": -6.2, "upper_mark_eV": -2.1}}, "states_at_the_fermi_level_per_eV_per_atom": 0.57, "mean_states_per_eV_per_atom_in_ranges_from_the_fermi_level": {"−1.5 to 0 eV": 1.06, "−0.3 to 0 eV": 0.55, "0 to 0.3 eV": 0.6, "0 to 1.5 eV": 0.76}, "shares_at_the_fermi_level_percent": {"Fe 3d": 38, "Pd 4d": 34, "Au 5d": 5, "the rest": 23}, "states_at_the_fermi_level_per_eV_per_atom_of_its_element": {"Fe 3d": 0.97, "Pd 4d": 0.35, "Au 5d": 0.13}}, "ground_state": {"method": "r²SCAN", "program": "our DFT code", "energy_above_hull_meV_per_atom": 44, "magnetic_order": "ferromagnetic"}, "notes_on_the_results": {"notes": ["Within 1.5 eV of the Fermi level the density of states, per eV and atom and averaged over about 0.1 eV, is highest (1.76) at −1.40 eV. Within 1.5 eV of the Fermi level it is lowest (0.35) at the upper end of that range."]}, "run_times": {"this_property": ["Our DFT code, r²SCAN single point with density of states (9 atoms, 600 k-points, 3,564-point k-mesh for the density of states, spin-polarised): 88 s on 16 vCPUs (AMD EPYC)."]}}